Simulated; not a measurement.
{"material": "amorphous SiO₂/largely crystalline HfO₂ with an oxide layer of 75% Be and 25% Tb", "family": "dipole layers between amorphous silica and largely crystalline hafnia", "design": {"dopant": "Be", "codopant": "Tb", "share": 25}, "added_cations_1e14_per_cm2": {"Be": 5.44, "Tb": 1.81}, "method": "Learned potentials made this structure. NEP89 quenched the two films, and PET-MAD relaxed them, and then, with every mass set to 25 u, melted the middle of the stack at 5000 K, held it at 3200 K for 4.5 ps, cooled it to 1400 K in 9 ps and then to 100 K, and relaxed it. r²SCAN in our DFT code at 500 eV (PAW, Γ point, dipole correction) then relaxed it for up to 12 steps, towards 0.12 eV/Å. Atoms tagged 0 stayed where the potentials put them, and those tagged 2 moved as one body. The undoped stacks' and crystalline oxides' values were calculated beforehand in our DFT code, with the same PAW files. A threshold shift is the vacuum step of a blank, which is the same stack with a layer of HfO₂, less this stack's. The learned potential is poor for open 4f shells, so it melted Y in place of Tb, and only the DFT relaxation tells the two apart. There Tb is trivalent, with its 4f electrons held in the core, so their levels are left out of the gap.", "check_against_measurements": "This method missed its check: for six elements, differences between mean shifts were 0.32 V off, where 0.25 was allowed and predicting no change gives 0.44. That supports a large change's direction, and not its size. The other quantities are unchecked. No measured shift was compared for Be. No measured shift was compared for Tb.", "limits": "There is no silicon channel, gate metal or fixed charge, and the layer was put at the interface by hand. The potentials have no explicit long-range electrostatics. PET-MAD's energies favour large dipoles more than r²SCAN's do, so it probably exaggerates differences between layers. The slab's free faces can set its gap. The melt's height is fixed by an assumed volume for each oxide, which the added thickness mostly repeats.", "note": "This is one small glass. Its step scatters from glass to glass by 0.6 to 1.2 V, depending on the layer, so only the mean of many is a prediction. A state's shares are as our DFT code divides it among the atoms, and another division would give other shares.", "caution": "Some of these results are doubtful; see the notes after them.", "zero_of_the_shifts": "The blank only adds HfO₂ to HfO₂, which should shift nothing, yet its vacuum step lies 0.26 ± 0.05 V from that of the stack with no layer, for an unknown cause. So the zero of these shifts is unsure by about that much, and those from the blank were mostly more negative than the measured ones. This layer's mean shift is negative from the blank and positive from the stack with no layer, so the calculation doesn't show which way it moves a threshold.", "threshold_shift_of_all_cells_V": {"mean": -0.131, "standard_error": 0.073, "cells": 128, "mean_from_the_stack_with_no_layer": 0.133}, "r2SCAN": {"vacuum_step_hafnia_less_silica_eV": -0.176, "slab_gap_eV": 4.269, "highest_filled_state_shares": {"O": 0.95, "Si": 0.0, "Hf": 0.05, "Be": 0.0, "Tb": 0.0}, "lowest_empty_state_shares": {"O": 0.38, "Si": 0.0, "Hf": 0.61, "Be": 0.0, "Tb": 0.0}, "threshold_shift_V": -1.219, "largest_force_left_eV_per_angstrom": 0.074, "dopants": {"Be": {"effective_coordination_number": 3.27, "oxygen_bond_angstrom": 1.571, "share_of_its_oxygens_on_Si": 0.44, "share_of_its_oxygens_on_Hf": 0.56}, "Tb": {"effective_coordination_number": 5.27, "oxygen_bond_angstrom": 2.246, "share_of_its_oxygens_on_Si": 0.56, "share_of_its_oxygens_on_Hf": 0.33}}, "Si_O_Si_bridges": 43, "oxygens_on_one_Si": 10, "O_O_bonds": 0}, "structure_from_the_learned_potentials": {"cell_angstrom": [10.5, 10.5, 28.0], "elements": "O O Si O Si O O O O O Si Si O O O O O O O Si O O Si O O O O O Si O O O O Si O Si O Si O O Si O O O Si O O O Si O Si Si Si Si Si O O O O O O O O O Si Si Si Si O Si O Si O O O Hf O O O O O O O Hf Hf O O O O O Hf Hf O O O O O O Hf Hf O O Hf O Hf O O Hf Hf O Hf Hf O O Hf O Hf O O Hf O O O O O O Hf O Hf O O Hf O O O Hf O Hf Hf O O Hf Hf O Be O Be Be O O O O Be Be Tb O Be Tb O O O", "tags": "11101100100001111100010011001010101110101001101101000000001100000111111121221212111222211121221111211111122112211222122221212222112211121122211211111111111111111", "positions_angstrom": [[3.062, 5.323, 12.179], [10.258, 4.703, 9.553], [2.133, 0.524, 9.468], [2.556, 7.418, 8.709], [1.023, 1.691, 11.762], [6.456, 9.79, 14.374], [2.048, 0.667, 7.882], [3.734, 3.728, 5.948], [1.666, 9.511, 9.91], [0.396, 8.59, 7.664], [4.088, 7.032, 8.359], [5.14, 9.681, 6.83], [4.251, 5.845, 7.271], [1.447, 3.321, 11.916], [5.557, 1.685, 14.83], [7.428, 4.149, 12.491], [0.231, 7.344, 9.954], [0.495, 5.705, 11.961], [7.866, 5.01, 7.559], [4.957, 4.532, 6.633], [5.914, 10.472, 8.031], [8.073, 0.088, 9.487], [1.022, 4.642, 8.522], [4.654, 8.32, 7.569], [6.077, 1.668, 10.255], [6.431, 8.724, 10.146], [7.579, 8.41, 7.86], [7.849, 2.363, 8.299], [8.826, 2.394, 12.586], [9.134, 9.117, 5.788], [1.095, 1.57, 10.121], [1.551, 3.405, 7.61], [6.975, 4.389, 9.894], [1.189, 8.236, 9.012], [7.781, 1.591, 13.518], [10.17, 5.971, 10.603], [3.548, 10.457, 14.497], [7.139, 3.821, 8.379], [4.617, 8.163, 12.005], [9.204, 5.132, 5.416], [2.693, 4.182, 11.116], [6.347, 9.361, 5.754], [3.873, 10.435, 6.156], [2.238, 4.771, 9.652], [5.576, 7.572, 10.874], [7.524, 7.031, 5.673], [6.256, 6.324, 11.731], [3.66, 0.683, 9.999], [2.306, 0.413, 6.298], [3.918, 3.154, 10.874], [7.704, 5.474, 6.011], [7.001, 9.549, 8.854], [0.225, 5.644, 5.804], [2.143, 3.384, 6.068], [7.676, 8.526, 6.235], [5.615, 3.677, 7.85], [6.231, 4.824, 5.604], [2.024, 1.841, 5.565], [4.854, 6.706, 9.708], [8.473, 2.35, 10.965], [0.423, 7.21, 5.348], [0.58, 5.734, 7.398], [1.295, 9.807, 5.633], [1.266, 4.502, 5.239], [0.193, 8.676, 6.073], [4.173, 1.389, 13.96], [7.346, 5.16, 11.255], [7.647, 1.626, 9.794], [8.623, 6.113, 10.978], [6.954, 0.78, 14.67], [9.662, 3.614, 13.374], [4.602, 1.688, 10.882], [9.209, 6.858, 20.926], [8.108, 5.327, 14.891], [7.459, 9.61, 22.699], [5.712, 8.322, 22.32], [4.74, 9.467, 16.597], [2.214, 4.338, 20.736], [9.211, 7.94, 16.352], [3.963, 1.928, 22.758], [0.429, 5.756, 19.076], [3.965, 0.136, 19.119], [3.369, 2.675, 14.448], [9.216, 3.079, 22.324], [0.461, 0.494, 21.225], [5.717, 4.33, 20.739], [0.465, 1.928, 22.753], [7.74, 0.776, 16.054], [0.507, 2.56, 15.555], [7.522, 5.469, 19.123], [9.21, 8.322, 22.318], [0.25, 7.182, 17.445], [3.956, 9.612, 22.694], [7.46, 7.17, 22.746], [0.568, 8.599, 18.729], [10.199, 0.822, 18.032], [4.01, 5.321, 18.841], [5.622, 7.404, 15.299], [7.461, 5.739, 21.22], [9.91, 4.25, 15.472], [8.923, 3.213, 16.896], [0.608, 3.184, 18.644], [5.615, 9.532, 18.623], [2.37, 7.54, 17.18], [4.492, 6.905, 17.209], [3.958, 7.172, 22.746], [3.961, 4.367, 22.691], [1.216, 1.799, 17.15], [2.456, 9.16, 18.579], [0.457, 9.613, 22.69], [3.96, 5.741, 21.22], [9.208, 4.285, 18.662], [5.871, 5.345, 16.988], [7.465, 1.926, 22.761], [3.962, 0.494, 21.232], [0.463, 4.369, 22.687], [7.628, 6.756, 16.39], [5.715, 9.58, 20.741], [2.212, 6.86, 20.922], [5.716, 3.076, 22.326], [2.214, 1.608, 20.937], [2.837, 3.177, 17.236], [5.711, 6.854, 20.929], [4.148, 8.044, 18.899], [2.209, 9.584, 20.736], [9.213, 4.333, 20.736], [2.214, 3.08, 22.322], [5.714, 1.605, 20.944], [4.603, 3.636, 15.809], [2.413, 7.402, 13.528], [9.212, 1.609, 20.94], [7.463, 0.491, 21.233], [7.67, 2.915, 19.015], [1.149, 5.057, 14.159], [2.293, 0.017, 16.964], [2.21, 8.324, 22.315], [3.54, 5.502, 15.657], [6.008, 4.145, 18.663], [0.46, 5.743, 21.214], [7.466, 4.366, 22.694], [9.205, 9.584, 20.739], [2.076, 4.552, 18.474], [8.344, 1.363, 17.796], [0.462, 7.173, 22.742], [2.026, 5.292, 15.416], [9.198, 5.66, 17.161], [3.485, 10.188, 16.047], [7.102, 4.626, 13.952], [1.08, 5.243, 16.636], [7.232, 0.18, 18.999], [2.064, 0.681, 12.358], [4.654, 1.131, 12.415], [1.751, 6.112, 12.962], [5.662, 8.966, 15.369], [4.518, 6.326, 13.617], [6.426, 7.835, 17.712], [0.483, 4.334, 12.883], [2.898, 9.282, 12.674], [5.623, 4.536, 14.305], [5.53, 2.78, 17.334], [10.122, 1.379, 12.44]]}, "structure_after_r2SCAN": {"cell_angstrom": [10.5, 10.5, 28.0], "elements": "O O Si O Si O O O O O Si Si O O O O O O O Si O O Si O O O O O Si O O O O Si O Si O Si O O Si O O O Si O O O Si O Si Si Si Si Si O O O O O O O O O Si Si Si Si O Si O Si O O O Hf O O O O O O O Hf Hf O O O O O Hf Hf O O O O O O Hf Hf O O Hf O Hf O O Hf Hf O Hf Hf O O Hf O Hf O O Hf O O O O O O Hf O Hf O O Hf O O O Hf O Hf Hf O O Hf Hf O Be O Be Be O O O O Be Be Tb O Be Tb O O O", "tags": "11101100100001111100010011001010101110101001101101000000001100000111111121221212111222211121221111211111122112211222122221212222112211121122211211111111111111111", "positions_angstrom": [[3.111, 5.343, 12.098], [10.265, 4.694, 9.552], [2.148, 0.523, 9.465], [2.556, 7.418, 8.709], [1.06, 1.719, 11.723], [6.537, 9.787, 14.241], [2.048, 0.667, 7.882], [3.734, 3.728, 5.948], [1.67, 9.512, 9.908], [0.396, 8.59, 7.664], [4.088, 7.032, 8.359], [5.14, 9.681, 6.83], [4.251, 5.845, 7.271], [1.489, 3.346, 11.852], [5.622, 1.668, 14.759], [7.5, 4.136, 12.436], [0.218, 7.352, 9.931], [0.526, 5.725, 11.921], [7.866, 5.01, 7.559], [4.957, 4.532, 6.633], [5.914, 10.472, 8.031], [8.099, 0.075, 9.459], [1.022, 4.642, 8.522], [4.654, 8.32, 7.569], [6.11, 1.66, 10.212], [6.452, 8.73, 10.148], [7.579, 8.41, 7.86], [7.849, 2.363, 8.299], [8.873, 2.428, 12.523], [9.134, 9.117, 5.788], [1.115, 1.588, 10.083], [1.551, 3.405, 7.61], [6.969, 4.404, 9.878], [1.189, 8.236, 9.012], [7.826, 1.622, 13.442], [10.178, 5.979, 10.585], [3.622, 10.457, 14.41], [7.139, 3.821, 8.379], [4.64, 8.172, 11.983], [9.204, 5.132, 5.416], [2.742, 4.188, 11.06], [6.347, 9.361, 5.754], [3.873, 10.435, 6.156], [2.26, 4.787, 9.611], [5.6, 7.573, 10.865], [7.524, 7.031, 5.673], [6.284, 6.325, 11.713], [3.689, 0.673, 9.952], [2.306, 0.413, 6.298], [3.954, 3.151, 10.799], [7.704, 5.474, 6.011], [7.001, 9.549, 8.854], [0.225, 5.644, 5.804], [2.143, 3.384, 6.068], [7.676, 8.526, 6.235], [5.615, 3.677, 7.85], [6.231, 4.824, 5.604], [2.024, 1.841, 5.565], [4.874, 6.716, 9.698], [8.524, 2.36, 10.903], [0.423, 7.21, 5.348], [0.58, 5.734, 7.398], [1.295, 9.807, 5.633], [1.266, 4.502, 5.239], [0.193, 8.676, 6.073], [4.24, 1.391, 13.882], [7.372, 5.168, 11.228], [7.677, 1.611, 9.773], [8.632, 6.133, 10.939], [7.022, 0.773, 14.574], [9.727, 3.639, 13.293], [4.633, 1.682, 10.826], [9.321, 6.891, 20.788], [8.185, 5.332, 14.808], [7.572, 9.644, 22.561], [5.824, 8.355, 22.182], [4.873, 9.523, 16.482], [2.326, 4.371, 20.598], [9.295, 7.955, 16.264], [4.076, 1.961, 22.62], [0.548, 5.778, 18.946], [4.079, 0.165, 18.98], [3.446, 2.684, 14.352], [9.328, 3.112, 22.186], [0.573, 0.527, 21.087], [5.83, 4.363, 20.601], [0.577, 1.961, 22.615], [7.818, 0.759, 15.949], [0.611, 2.582, 15.434], [7.64, 5.497, 18.957], [9.322, 8.356, 22.18], [0.372, 7.208, 17.317], [4.069, 9.645, 22.556], [7.573, 7.204, 22.608], [0.688, 8.604, 18.608], [10.313, 0.84, 17.911], [4.113, 5.35, 18.712], [5.705, 7.419, 15.21], [7.573, 5.772, 21.081], [10.012, 4.273, 15.381], [9.028, 3.216, 16.777], [0.723, 3.199, 18.515], [5.732, 9.559, 18.498], [2.485, 7.568, 17.044], [4.589, 6.898, 17.132], [4.071, 7.206, 22.607], [4.073, 4.401, 22.553], [1.325, 1.815, 17.018], [2.57, 9.184, 18.463], [0.569, 9.647, 22.552], [4.072, 5.774, 21.081], [9.329, 4.295, 18.542], [5.958, 5.318, 16.871], [7.578, 1.959, 22.622], [4.074, 0.527, 21.094], [0.575, 4.402, 22.549], [7.736, 6.747, 16.329], [5.827, 9.614, 20.603], [2.324, 6.894, 20.784], [5.828, 3.11, 22.188], [2.326, 1.642, 20.799], [2.947, 3.191, 17.12], [5.823, 6.888, 20.791], [4.251, 8.072, 18.787], [2.321, 9.617, 20.598], [9.326, 4.366, 20.598], [2.326, 3.113, 22.184], [5.827, 1.638, 20.806], [4.697, 3.617, 15.74], [2.429, 7.398, 13.491], [9.324, 1.642, 20.802], [7.575, 0.524, 21.094], [7.797, 2.929, 18.896], [1.242, 5.054, 14.073], [2.405, 0.043, 16.852], [2.322, 8.358, 22.177], [3.629, 5.501, 15.559], [6.137, 4.14, 18.55], [0.573, 5.776, 21.076], [7.578, 4.4, 22.556], [9.318, 9.617, 20.601], [2.182, 4.563, 18.364], [8.456, 1.372, 17.672], [0.574, 7.206, 22.603], [2.122, 5.302, 15.322], [9.333, 5.658, 17.034], [3.605, 10.217, 15.959], [7.175, 4.625, 13.894], [1.19, 5.251, 16.531], [7.347, 0.207, 18.875], [2.135, 0.74, 12.299], [4.723, 1.129, 12.346], [1.807, 6.114, 12.902], [5.767, 8.975, 15.267], [4.58, 6.324, 13.58], [6.516, 7.837, 17.607], [0.546, 4.347, 12.818], [2.902, 9.278, 12.636], [5.7, 4.518, 14.213], [5.629, 2.756, 17.248], [10.162, 1.396, 12.39]]}, "notes_on_the_results": {"known_limit": "Where our DFT code holds a lanthanide's 4f shell in the core, it uses pslibrary's PAW files with an added f projector. That projector was set by agreement with VASP, so a repeat in VASP isn't wholly independent. "}, "run_times": ["melt and quench of 2 cells with the learned potential PET-MAD, 64 runs (161 atoms): 2,638 to 6,477 s each on 4 vCPUs (AMD EPYC, Intel Xeon).", "r²SCAN relaxation in our DFT code, 128 runs (161 atoms): 132 to 972 s each on 16 vCPUs (AMD EPYC, Intel Xeon).", "HSE06 single point in our DFT code, 4 runs (161 atoms): 801 to 875 s each on 16 vCPUs (AMD EPYC, Intel Xeon)."]}